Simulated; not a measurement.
{"formula": "ScF3", "space_group": "R-3c", "property": "Bader charges", "method": {"name": "r²SCAN, with Bader's analysis of the density", "program": "our DFT code", "known_error": "In our tests on over 100 crystals, our DFT code's and VASP's mean charges of an element differed by 0.01 e in the median, and by about 0.3 e at most, in perchlorates, where our DFT code's match a calculation with all the electrons."}, "notes": ["A Bader charge is not an oxidation state: in a salt it's usually smaller, and in an alloy it also counts how the atoms share the space.", "Our own script averages the atoms' charges, and gives any maximum of the density on a bond between two like atoms of a non-metal or metalloid to those atoms.", "The remaining notes are on the crystal's structure and ground state.", "The gap of a halide in r²SCAN is typically 25 to 35% too narrow, by our tests."], "values": {"mean_charges_e": {"Sc": 2.29, "F": -0.76}, "mean_basin_volumes_Å3": {"Sc": 8.1, "F": 16.7}}, "structure": {"cell": {"a": 5.622, "c": 13.968}, "sites": [["Sc", "6b", 0, 0, 0], ["F", "18e", 0.4516, 0, 0.25]], "relaxed_in": "r²SCAN", "starting_structure": "a calculated one from the Materials Project"}, "ground_state": {"method": "r²SCAN", "program": "our DFT code", "energy_above_hull_meV_per_atom": 0, "magnetic_order": "none"}, "notes_on_the_results": {"notes": ["The basins leave out 9% of the cell, where the density is under 0.001 electrons per bohr³."]}, "run_times": {"this_property": ["Our DFT code, r²SCAN single point with Bader charges (8 atoms, 7×7×7 k-mesh): 8 s on 4 vCPUs (AMD EPYC)."]}}